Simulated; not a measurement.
{"property": "core-level binding energies and their shifts (XPS)", "surface": "hydroxylated anatase TiO₂(001), with 4.7 terminal OH per nm²", "species": "Si(nPr)Cl3 (trichloro(propyl)silane), adsorbed whole. 2 of its Cl are each bonded to 1 Ti of the surface; its Si is bonded to 1 O of the surface. It accepts 1 hydrogen bond. Within the slab 1 Ti–O bond formed.", "structure_from": "r²SCAN+rVV10 in our DFT code relaxed it, after a search with a learned potential. It's the lowest structure found in which the adsorbate stays whole, and its reactions, which may lead lower, weren't searched for. In that functional it lies at -0.83 eV from the clean slab and the free adsorbate.", "series": ["Core levels after adsorption of Si(nPr)Cl3 on hydroxylated crystalline oxides, changing the oxide"], "slab": "The slab was cut from the bulk crystal, with 4 trilayers, of which the lowest 2 are held. Split water has opened every third row of its Ti–O–Ti bridges, at places that were sought with the learned potential PET-MAD and ranked in r²SCAN+rVV10. Its back has the same ending, which is held too. Here its cell has 19 H, 78 O, 36 Ti, Si, 3 C and 3 Cl in all, on 1.28 nm², which makes 0.78 of the added species per nm². The spacing of the opened rows is this cell's, and the slab leaves out the real clean face's reconstruction. One OH in six gives no hydrogen bond.", "definition": "A binding energy is the energy that takes one electron out of that atom's core shell, with the other electrons relaxed and the nuclei held, as in the main line of an X-ray photoelectron spectrum (XPS). It counts from the clean face's vacuum level, with the substrate's own lines held where they are on the clean face, as spectra are aligned in practice. A measured spectrum counts from the sample's Fermi level, and so lies several eV lower, so it's the distances between the lines here, the substrate's included, that compare with one. A shift is this line less the other, so that a positive one is a higher binding energy. Its initial-state part is the change in the depth of the shell's Kohn–Sham level without a hole, and its final-state part is the rest, which is negative where the hole is better screened. Satellites, multiplets and vibrations are left out.", "method": "Plane-wave PAW DFT in VASP 6.6.1, in r²SCAN, HSE06 and PBEsol, all on that one structure, with a cutoff of 450 eV, real-space projectors, Gaussian smearing of 0.05 eV, a shifted 2×2 mesh, and the Coulomb kernel cut off across the vacuum. The PAW files are H, O, Ti_sv, Si_GW, C and Cl_GW. Each energy is the difference of two self-consistent total energies, with and without the hole (ΔSCF). The hole is spherical and has no spin, and the rest of the core is frozen. The runs have no spin. The electron leaves the slab. Our own classical correction turns the thin slab, with a hole in every cell, into a thick solid with one hole. It treats the hole as a charge in a layered dielectric (after Komsa and Pasquarello, Phys. Rev. Lett. 110, 095505, 2013), whose permittivity is the slab's own answer to a field in r²SCAN. With a hole the bands' fillings are held, with few or no empty bands, so VASP's warnings of too few bands and of their order are expected. The energy is minimised until a step gains under 3 meV, or for at most 16 steps (twice, if those still gain over 30), in PBEsol from the ground state's orbitals, and then in each other functional from the last one's. That aims at the state which grows out of the ground state, though where the hole pulls an empty level down, electrons can drift into it. HSE06 took one point of that mesh, plus r²SCAN's change from there to the whole mesh. Charges are Bader's, from critic2, and count the hole's own. They're only a rough guide to a shift, since a hole makes its atom's basin swell, and the border between two atoms of one element moves easily. So a species' gain of Bader electrons overstates what the hole draws from the slab, most of all where its atom is bonded to the surface. A bond here is a distance within about 0.4 Å of the sum of two covalent radii.", "scale": "The calculation gives only differences, so each functional is made to match one measured line of each element, which no shift depends on: Si 2p3/2 at 107.1 eV in SiH4 gas (our estimate from the 107.3 eV that Ozaki et al., 2016 give for Si 2p, which we take for the doublet's centre); Cl 2p3/2 at 207.39 eV in HCl gas (as given by Beach, 1985); C 1s at 290.84 eV in CH4 gas (as given by Wang and Chong, 2025); Ti 2p3/2 at 453.8 eV from the Fermi level in titanium (as given by the X-Ray Data Booklet), with HSE06 made to match r²SCAN on TiCl4 gas instead; O 1s at 539.9 eV in H2O gas (as given by Ozaki et al., 2016). ", "known_errors": "Our lab check was on OH, water and small molecules on oxides, half of them on TiO₂. r²SCAN missed 14 measured shifts between two lines of one element in one sample by 0.30 eV on average, or 11% of their mean size (HSE06 by 0.31 eV and PBEsol by 0.29 eV), and by 1.1 at most, and had the right sign in 14 of the 14 of 0.2 eV or more. It missed 4 distances between lines of unlike elements by 0.34 eV on average, or 0.16% (HSE06 by 0.26 eV and PBEsol by 0.53 eV), and by 0.5 at most. That met our own marks. It had no case like this one, with such a species on this sort of substrate, so these values' errors may be larger. A transition metal's own line in a compound is less sure: r²SCAN missed 6 measured shifts of Ti, Cr, Fe and Co between gases by 0.45 eV on average, or 18% (HSE06 by 0.30 eV). The scale of Ti is set in a metallic crystal, and carries over to other materials less well. On such scales r²SCAN's binding energies of gases were off from measurements by -0.1 to +0.1 eV for Sn, -1.2 to -0.3 eV for Ti, -1.1 to -0.3 eV for Cr, +0.3 to +0.4 eV for Fe and +0.2 to +0.9 eV for Co (at most 0.3%), and no other element was tested. A distance between such a line and another element's has that error too, and shifts between like compounds should be surer. On the molecules by which we chose the PAW files, r²SCAN's shifts differed on average from those of all-electron PySCF, whose whole core relaxes, by 0.18 eV for Si (7%; 6 molecules; 0.11 eV in the final-state part alone), 0.09 eV for Cl (3%; 7 molecules; 0.03 eV in the final-state part alone), 0.05 eV for C (1%; 10 molecules; 0.03 eV in the final-state part alone), 0.09 eV for Ti (3%; 3 molecules; 0.10 eV in the final-state part alone) and 0.03 eV for O (2%; 8 molecules; 0.05 eV in the final-state part alone). In tests on a few insulators and semiconductors, a line moved by 0.03 eV on average and 0.16 at most with the holes twice as far apart, at the same coverage (21 holes, in PBEsol); by 0.03 eV on average and 0.10 at most with a thicker slab (9 holes, in PBEsol); by 0.01 eV on average and 0.08 at most with a finer k-mesh (15 holes, in PBEsol); by 0.03 eV on average and 0.13 at most with a cutoff of 600 eV and exact projectors (9 holes, in r²SCAN). Between our thin slabs of one compound, the distance of the substrate's own lines from each other varies by up to about 0.4 eV (0.7 in SrTiO₃). No shift of a surface species from a free molecule was checked against measurements, and such a one also has the error of the face's vacuum level. The lines are for this coverage, and include the field of the species in the other cells. In three PBEsol tests outside metals, a quarter of the coverage moved a line by 0.14 to 0.37 eV, or 14 to 27% of the species' change to the vacuum level. A line also depends on its structure: bonds 0.02 Å shorter moved one molecule's Hf 4f by 0.22 eV.", "substrate": {"about": "Its own lines are of a hole on one atom near the clean slab's middle, which is only 5 Å under its outermost atoms, moved by their initial-state shifts to the mean of that element's atoms there.", "binding_energy_eV": {"Ti 2p3/2": {"r²SCAN": 463.5, "HSE06": 463.84, "PBEsol": 463.03}, "O 1s": {"r²SCAN": 535.65, "HSE06": 535.76, "PBEsol": 535.69}}, "standard_deviation_of_those_atoms'_levels_in_r²SCAN_eV": {"Ti": 0.06, "O": 0.12}, "electronic_permittivity_in_the_slab's_middle_in_r²SCAN": 5.7, "change_of_the_vacuum_level_from_the_clean_face's_in_r²SCAN_eV": -0.07}, "lines": [{"line": "Si 2p3/2", "atom": "Si1", "which_is": "Si in Si(nPr)Cl3, bonded to C and 3 Cl, and to O of the surface", "atoms_like_it_with_itself": 1, "bond_lengths_ang": {"C": [1.87], "Cl": [2.05, 2.29, 2.36], "surface O": [1.66]}, "height_over_the_clean_face's_outermost_heavy_atom_ang": 1.0, "binding_energy_eV": {"r²SCAN": 107.86, "HSE06": 108.03, "PBEsol": 107.64}, "shifts": [{"from": "free Si(nPr)Cl3's Si bonded to C and 3 Cl", "eV": {"r²SCAN": -1.04, "HSE06": -0.95, "PBEsol": -1.12}, "initial-state_part_in_r²SCAN_eV": 0.23, "final-state_part_in_r²SCAN_eV": -1.27}], "in_r²SCAN": {"bader_charge_without_and_with_the_hole_e": [2.87, 2.2], "species'_gain_of_bader_electrons_with_the_hole": 0.31, "correction_for_the_hole's_images_already_included_eV": 2.74}}, {"line": "Cl 2p3/2", "atom": "Cl2", "which_is": "Cl in Si(nPr)Cl3, bonded to Si, and to Ti of the surface", "atoms_like_it_with_itself": 2, "bond_lengths_ang": {"Si": [2.36], "surface Ti": [2.62]}, "hydrogen_bonds": ["accepted from O, 2.24 Å from the H"], "height_over_the_clean_face's_outermost_heavy_atom_ang": 0.9, "binding_energy_eV": {"r²SCAN": 204.44, "HSE06": 204.51, "PBEsol": 204.43}, "shifts": [{"from": "free Si(nPr)Cl3's Cl bonded to Si", "eV": {"r²SCAN": -1.71, "HSE06": -1.64, "PBEsol": -1.7}, "initial-state_part_in_r²SCAN_eV": -0.01, "final-state_part_in_r²SCAN_eV": -1.7}], "in_r²SCAN": {"bader_charge_without_and_with_the_hole_e": [-0.7, 0.0], "species'_gain_of_bader_electrons_with_the_hole": 0.21, "range_of_the_like_atoms'_initial-state_shifts_from_this_one_eV": [0.0, 0.14], "correction_for_the_hole's_images_already_included_eV": 2.68}}, {"line": "C 1s", "atom": "C3", "which_is": "C in Si(nPr)Cl3, bonded to 2 H, C and Si", "atoms_like_it_with_itself": 1, "bond_lengths_ang": {"H": [1.1, 1.1], "C": [1.53], "Si": [1.87]}, "height_over_the_clean_face's_outermost_heavy_atom_ang": 1.8, "binding_energy_eV": {"r²SCAN": 289.47, "HSE06": 289.59, "PBEsol": 289.51}, "shifts": [{"from": "free Si(nPr)Cl3's C bonded to 2 H, C and Si", "eV": {"r²SCAN": -1.14, "HSE06": -1.08, "PBEsol": -1.19}, "initial-state_part_in_r²SCAN_eV": 0.06, "final-state_part_in_r²SCAN_eV": -1.2}], "in_r²SCAN": {"bader_charge_without_and_with_the_hole_e": [-0.71, -1.38], "species'_gain_of_bader_electrons_with_the_hole": 0.15, "correction_for_the_hole's_images_already_included_eV": 2.86}}, {"line": "Cl 2p3/2", "atom": "Cl4", "which_is": "Cl in Si(nPr)Cl3, bonded to Si", "atoms_like_it_with_itself": 1, "bond_lengths_ang": {"Si": [2.05]}, "height_over_the_clean_face's_outermost_heavy_atom_ang": 2.1, "binding_energy_eV": {"r²SCAN": 204.82, "HSE06": 204.88, "PBEsol": 204.77}, "shifts": [{"from": "free Si(nPr)Cl3's Cl bonded to Si", "eV": {"r²SCAN": -1.33, "HSE06": -1.26, "PBEsol": -1.36}, "initial-state_part_in_r²SCAN_eV": -0.14, "final-state_part_in_r²SCAN_eV": -1.19}], "in_r²SCAN": {"bader_charge_without_and_with_the_hole_e": [-0.74, 0.02], "species'_gain_of_bader_electrons_with_the_hole": 0.17, "correction_for_the_hole's_images_already_included_eV": 2.86}}, {"line": "C 1s", "atom": "C5", "which_is": "C in Si(nPr)Cl3, bonded to 2 H and 2 C", "atoms_like_it_with_itself": 1, "bond_lengths_ang": {"H": [1.09, 1.09], "C": [1.52, 1.53]}, "height_over_the_clean_face's_outermost_heavy_atom_ang": 2.0, "binding_energy_eV": {"r²SCAN": 289.9, "HSE06": 289.99, "PBEsol": 289.9}, "shifts": [{"from": "free Si(nPr)Cl3's C bonded to 2 H and 2 C", "eV": {"r²SCAN": -1.11, "HSE06": -1.05, "PBEsol": -1.16}, "initial-state_part_in_r²SCAN_eV": -0.01, "final-state_part_in_r²SCAN_eV": -1.1}], "in_r²SCAN": {"bader_charge_without_and_with_the_hole_e": [0.1, -1.05], "species'_gain_of_bader_electrons_with_the_hole": 0.11, "correction_for_the_hole's_images_already_included_eV": 2.91}}, {"line": "C 1s", "atom": "C6", "which_is": "C in Si(nPr)Cl3, bonded to 3 H and C", "atoms_like_it_with_itself": 1, "bond_lengths_ang": {"H": [1.09, 1.09, 1.09], "C": [1.52]}, "height_over_the_clean_face's_outermost_heavy_atom_ang": 2.5, "binding_energy_eV": {"r²SCAN": 289.78, "HSE06": 289.85, "PBEsol": 289.76}, "shifts": [{"from": "free Si(nPr)Cl3's C bonded to 3 H and C", "eV": {"r²SCAN": -1.0, "HSE06": -0.95, "PBEsol": -1.05}, "initial-state_part_in_r²SCAN_eV": -0.03, "final-state_part_in_r²SCAN_eV": -0.97}], "in_r²SCAN": {"bader_charge_without_and_with_the_hole_e": [0.03, -1.08], "species'_gain_of_bader_electrons_with_the_hole": 0.09, "correction_for_the_hole's_images_already_included_eV": 3.02}}, {"line": "Ti 2p3/2", "atom": "Ti7", "which_is": "surface Ti bonded to 5 O, and to Cl of the species", "atoms_like_it_with_itself": 2, "bond_lengths_ang": {"O": [1.77, 1.9, 1.92, 1.97, 2.14], "species Cl": [2.5]}, "height_over_the_clean_face's_outermost_heavy_atom_ang": -1.6, "binding_energy_eV": {"r²SCAN": 463.44, "HSE06": 463.73, "PBEsol": 462.97}, "shifts": [{"from": "the substrate's own line", "eV": {"r²SCAN": -0.06, "HSE06": -0.11, "PBEsol": -0.06}, "initial-state_part_in_r²SCAN_eV": -0.11, "final-state_part_in_r²SCAN_eV": 0.05}], "in_r²SCAN": {"bader_charge_without_and_with_the_hole_e": [2.29, 2.07], "range_of_the_like_atoms'_initial-state_shifts_from_this_one_eV": [0.0, 0.33], "correction_for_the_hole's_images_already_included_eV": 2.41}}, {"line": "O 1s", "atom": "O8", "which_is": "surface O bonded to 2 Ti, and to Si of the species", "atoms_like_it_with_itself": 1, "bond_lengths_ang": {"Ti": [2.04, 2.14], "species Si": [1.66]}, "height_over_the_clean_face's_outermost_heavy_atom_ang": -0.7, "binding_energy_eV": {"r²SCAN": 536.7, "HSE06": 536.81, "PBEsol": 536.69}, "shifts": [{"from": "the substrate's own line", "eV": {"r²SCAN": 1.05, "HSE06": 1.05, "PBEsol": 1.0}, "initial-state_part_in_r²SCAN_eV": 0.3, "final-state_part_in_r²SCAN_eV": 0.75}], "in_r²SCAN": {"bader_charge_without_and_with_the_hole_e": [-1.45, -0.88], "correction_for_the_hole's_images_already_included_eV": 2.54}}, {"line": "Ti 2p3/2", "atom": "Ti9", "which_is": "surface Ti bonded to 6 O", "atoms_like_it_with_itself": 1, "bond_lengths_ang": {"O": [1.81, 1.83, 1.95, 2.0, 2.08, 2.15]}, "height_over_the_clean_face's_outermost_heavy_atom_ang": -1.5, "doubt": "Its energy was slow to settle, probably as electrons drifted into a level that the hole pulls down. So every functional's value may include some or all of that transfer, and a measured line may be split, or lie higher. ", "binding_energy_eV": {"r²SCAN": 463.33, "HSE06": 463.63, "PBEsol": 462.87}, "shifts": [{"from": "the substrate's own line", "eV": {"r²SCAN": -0.17, "HSE06": -0.21, "PBEsol": -0.16}, "initial-state_part_in_r²SCAN_eV": -0.41, "final-state_part_in_r²SCAN_eV": 0.24}], "in_r²SCAN": {"bader_charge_without_and_with_the_hole_e": [2.34, 2.14], "correction_for_the_hole's_images_already_included_eV": 2.43}}, {"line": "O 1s", "atom": "O10", "which_is": "surface O bonded to H and 2 Ti", "atoms_like_it_with_itself": 1, "bond_lengths_ang": {"H": [0.97], "Ti": [1.91, 2.15]}, "height_over_the_clean_face's_outermost_heavy_atom_ang": -1.3, "binding_energy_eV": {"r²SCAN": 536.93, "HSE06": 537.03, "PBEsol": 536.85}, "shifts": [{"from": "the substrate's own line", "eV": {"r²SCAN": 1.28, "HSE06": 1.27, "PBEsol": 1.17}, "initial-state_part_in_r²SCAN_eV": 0.26, "final-state_part_in_r²SCAN_eV": 1.02}], "in_r²SCAN": {"bader_charge_without_and_with_the_hole_e": [-1.26, -0.84], "correction_for_the_hole's_images_already_included_eV": 2.44}}], "agreement_of_the_functionals": {"shifts_whose_sign_they_agree_on": 9, "shifts_whose_sign_they_disagree_on": 0, "other_shifts_within_0.1_eV_of_zero_in_one_or_more": 1, "their_mean_span": "0.09 eV, or 9% of the shifts' mean size"}, "clean_face's_top_atoms'_binding_energies_in_r²SCAN_eV": ["O bonded to H and Ti, 0.1 Å deep: 536.17", "O bonded to H and Ti, 0.1 Å deep: 536.97", "Ti bonded to 5 O, 1.7 Å deep: 463.21", "O bonded to 2 Ti, 0.9 Å deep: 535.73", "O bonded to 3 Ti, 1.9 Å deep: 535.79", "O bonded to 3 Ti, 3.5 Å deep: 535.63"], "structure": {"about": "In Å, with z along the outward normal. The atoms with lines are numbered, and the rest of the species and the slab's nearest atoms follow.", "cell_ang": [[11.325, 0.0, 0.0], [0.0, 11.325, 0.0], [0.0, 0.0, 25.0]], "atoms": ["Si1 0.00 0.00 0.00", "Cl2 0.52 -2.31 -0.04", "C3 1.65 0.31 0.82", "Cl4 -1.68 -0.44 1.10", "C5 2.21 1.72 1.00", "C6 3.64 1.69 1.51", "Ti7 -0.15 1.82 -2.59", "O8 -0.10 -0.10 -1.66", "Ti9 -0.10 5.39 -2.49", "O10 -0.30 -3.80 -2.28", "H 4.29 1.14 0.82", "H 3.70 1.20 2.48", "H 4.04 2.70 1.61", "H 1.58 2.29 1.68", "H 2.17 2.26 0.05", "H 1.60 -0.21 1.79", "H 2.36 -0.27 0.22", "Cl -0.65 2.19 -0.17", "H -0.47 -3.91 -1.32", "O -0.09 3.59 -2.55", "O -0.15 5.55 -0.67", "O -2.00 1.62 -3.01", "Ti -0.10 -1.93 -2.57", "O 1.72 1.61 -2.97", "O 1.79 5.55 -2.93", "O -0.14 1.67 -4.56", "O -2.05 5.47 -2.94", "O -0.12 5.61 -4.56", "H 2.68 -2.59 -0.54", "H -0.21 4.79 -0.07", "O 3.68 0.10 -1.88", "O 3.53 3.42 -1.90", "O -1.96 -1.68 -2.93", "O -0.10 -2.04 -4.46", "O 1.78 -1.79 -2.94", "O 3.54 -2.65 -1.00", "Ti -2.00 1.78 -4.96", "Ti 1.72 1.77 -4.94", "Ti 1.75 5.55 -4.90", "Ti -1.99 5.56 -4.90", "Ti 3.63 1.77 -2.65", "Ti 3.70 -1.57 -2.49"]}, "run_times": ["the ground state of a slab in VASP, in PBEsol and then r²SCAN, with its answer to a field (140 atoms): 1,704 s on 16 vCPUs (AMD EPYC).", "the ground state of a slab in VASP, in PBEsol and then r²SCAN and then HSE06 (140 atoms): 4,039 s on 16 vCPUs (AMD EPYC).", "a core hole of a slab in VASP, in PBEsol and then r²SCAN, 10 runs (140 atoms): 606 to 1,780 s each on 16 vCPUs (AMD EPYC, Intel Xeon).", "a core hole of a slab in VASP, in PBEsol and then r²SCAN and then HSE06, 10 runs (140 atoms): 2,205 to 4,838 s each on 16 vCPUs (AMD EPYC, Intel Xeon)."]}